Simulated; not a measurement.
{"formula": "K2Mg2O3", "space_group": "P2_1/c", "property": "effective masses", "method": {"name": "r²SCAN without spin–orbit coupling or phonons, as the bare bands' conductivity masses, averaged over each edge's carriers at 300 K", "program": "The DFT code and BoltzTraP2 26.3.1", "known_error": "We have no test on bands as narrow as its holes', whose masses depend strongly on the functional, and whose real carriers often hop as small polarons, while in our tests the electrons' masses of 12 semiconductors were 8% off HSE06's."}, "notes": ["A carrier's mass is the harmonic mean over directions.", "The distance to the next band is the least at one k-point, among the states within 0.1 eV of the edge.", "The remaining notes are on the crystal's structure and ground state.", "The gap in r²SCAN is typically 20 to 30% too narrow, by our tests."], "caution": "The crystal's structure or ground state is in some doubt; see the notes after the results.", "values": {"electron_mass_mₑ": 0.41, "electron_masses_by_direction_mₑ": {"at 5° from [10−1]": 0.38, "along b": 0.4, "along [101]": 0.44}, "electron_density_of_states_mass_mₑ": 0.4, "effective_density_of_conduction_states_at_300_K_per_cm3": 6.4e+18, "conduction_bottom_at": "Γ", "distance_to_the_next_conduction_band_eV": 2.67, "hole_mass_mₑ": 7.5, "hole_masses_by_direction_mₑ": {"at 9° from the normal to the bc plane": 3.5, "along b": 17, "at 9° from c": 18}, "hole_density_of_states_mass_mₑ": 13, "effective_density_of_valence_states_at_300_K_per_cm3": 1.1e+21, "valence_top_at": "Γ", "distance_to_the_next_valence_band_eV": 0.0}, "structure": {"cell": {"a": 5.864, "b": 6.195, "c": 6.315, "beta": 113.79}, "sites": [["K", "4e", 0.1794, 0.1286, 0.4275], ["Mg", "4e", 0.3371, 0.6071, 0.576], ["O", "2a", 0, 0, 0], ["O", "4e", 0.4171, 0.6427, 0.2948]], "relaxed_in": "r²SCAN", "starting_structure": "a calculated one from the Materials Project"}, "ground_state": {"method": "r²SCAN", "program": "dft", "energy_above_hull_meV_per_atom": 23, "magnetic_order": "none"}, "notes_on_the_results": {"notes": ["The remaining notes are on the crystal's structure and ground state.", "Learned potentials relaxed some other structures of this formula and put them higher, and DFT didn't calculate them, so one may still be lower."]}, "run_times": {"this_property": ["r²SCAN single point with band energies, 5 runs (14 atoms, 48 k-points): from 6 s (bands at 81 k-points) to 20 s (bands at 320 k-points) on 16 vCPUs (Intel Xeon), summing to 64 s.", "BoltzTraP2, band interpolation and Boltzmann transport (14 atoms, 6 bands, 602 irreducible k-points): 9 s on 4 vCPUs (AMD EPYC).", "Together these used 18 vCPU-minutes."]}}